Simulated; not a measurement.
{"fragment": "SiBrCl", "formula": "SiBrCl", "face": "C49-TiSi₂(021)", "about": "Part of a network of reactions for the thermal atomic layer deposition of TiSi2 on itself. The slab was cut from the crystal at rev-vdW-DF2's lattice (a = 3.537, b = 13.585, c = 3.572 Å), and is 8.6 Å thick, with its lowest 56% of atoms held and Si outermost. In rev-vdW-DF2 it had the lowest surface energy, by only 0.1%, of 34 endings of 9 low-index faces that aren't polar, each in its smallest cell, at chemical potentials midway between those of the film's equilibria with its two neighbouring solids. In rev-vdW-DF2's tests of this slab with Cl, CO and an adatom, a finer k-mesh than the energies' moved an energy of adsorption by up to 0.010 eV (0.7%), a wider cell (where the site was the same) by 0.01 eV (0.8%), and more held layers by 0.04 eV (3.3%), where the percentages are of those energies' mean size. By rev-vdW-DF2's static energies this ending would take up more Si even at the film's Si-poor limit, so a lone fragment here binds to a face that would probably be partly covered. The solid TiSi2 of a cycle's reactions is the usual form, against which this one's static energy is -0.015 eV an atom in rev-vdW-DF2. The film is taken to be this form of the crystal, though it may grow in another, or be amorphous.", "method": "Plane-wave PAW DFT. rev-vdW-DF2 made the structures and vibrations, from starts that learned potentials proposed, and r²SCAN+rVV10, optB88-vdW and RPBE are single points on those structures. optB88-vdW is close kin to rev-vdW-DF2, so their agreement shows little, and RPBE has no dispersion, so it binds large fragments too weakly. A star marks what is adsorbed. Each fragment is alone in its cell on a clean face, where a film that grows is crowded and rough. Energies are electronic, with no zero-point energy unless they say so. The slab is Ti30Si60, with its lowest 50 atoms held, in a cell of 1.36 nm² by 25 Å, with a dipole correction. Its k-mesh is 2×2 shifted for structures and 3×3 for energies, which are extrapolated from a Gaussian smearing of 0.2 eV. Each energy had a search for lower electronic states. rev-vdW-DF2's also tested for a magnet, and the other methods have spin only where it found one. Free molecules and solids were relaxed in rev-vdW-DF2 too, in cells and meshes of their own, and each method has one cutoff for them and the slab. Atoms count as bonded within 1.22 times the sum of their covalent radii plus 0.1 Å, and hollows of different stacking aren't told apart. Wavenumbers are with the slab held still, so by the reduced mass the stretch of a bond to one of its atoms is too low, by up to about half where that atom is much the lighter.", "search": "The learned potential PET-MAD relaxed 112 starts, which were made by docking it at random sites. It then tried 64 changes to the lowest. Another learned potential relaxed 144 more starts. DFT relaxed 5 of the proposed structures.", "known_errors": ["Against 9 binding energies of H, O and small molecules on Ru, Rh and Ir, derived from measurements, the mean absolute error was 0.33 eV (29% of the mean size) in rev-vdW-DF2, 0.49 (43%) in r²SCAN+rVV10, 0.33 (29%) in optB88-vdW and 0.29 (25%) in RPBE. In rev-vdW-DF2, all of them were too strong. RPBE's error is mostly that of NH₃ and two alkanes, which it binds too weakly or not at all. In rev-vdW-DF2, 7 differences between them of over 0.2 eV (0.61 on average) were 25% off, and 100% had the right sign. So rev-vdW-DF2 missed our pass mark (0.2 eV and 25%, with differences under 50% off and 85% right in sign). Trends between faces are barely tested. No measured case had a halogen, a precursor or a large ligand, or was on Mo or a compound.", "A random 75 early fragments were searched again, about three times as hard and from another seed. In rev-vdW-DF2 that found a state over 0.1 eV lower (3% of a mean formation energy) in 6 of them, by at most 0.8 eV. The larger ones among them had had about 50 to 65 starts on PET-MAD, where later ones have 112."], "first_starts_that_became_something_else_on_PET-MAD": {"SiCl* + Br*": 12, "SiBr* + Cl*": 9, "Br* + Cl* + Si*": 8}, "formation_energy_eV": {"reaction": "HCl(g) + SiH4(g) + HBr(g) → SiBrCl* + 3 H2(g)", "rev-vdW-DF2": -2.37, "r²SCAN+rVV10": -2.48, "optB88-vdW": -2.37, "RPBE": -1.59, "range": "0.89 eV, 40% of their mean size (0.11 eV without RPBE)", "signs": "agree"}, "in_rev-vdW-DF2": {"bonded": "Si to 2 Si", "bonds_to_the_slab_Å": {"Si2–Si(s)": [2.39, 2.39]}, "own_bonds_Å": {"Cl1–Si2": 2.09, "Si2–Br3": 2.28}, "bader_charge_e": -0.2, "bader_charges_e": {"Cl1": -0.74, "Si2": 1.17, "Br3": -0.62}, "work_function_eV": {"clean": 4.95, "with_it": 5.1}, "largest_move_of_a_slab_atom_Å": 0.12, "wavenumbers_cm-1": "38 39 60 80 113 186 280 378 486", "poses_and_their_eV_above_it_on_the_structures_mesh": [["Si to 2 Si", 0.0], ["Si to 2 Si", 0.02], ["Si to 2 Si and 1 Ti; Br to 1 Ti", 0.18], ["Si to 1 Si and 1 Ti", 0.18]], "structure_Å": "Cl1 0.00 0.00 2.67; Si2 -1.05 -1.20 1.31; Br3 -2.22 -2.56 2.71; Si(s) -2.44 -0.17 -0.33; Si(s) 0.17 -2.44 -0.33"}, "doubts": ["Some of these results are doubtful; see the notes after them."], "notes_on_the_results": {"doubts": ["In DFT 1 of its 5 starts didn't stay whole, and the lowest of those became SiCl* + Br*, so this minimum may be a high and short-lived one, whose energy is no guide to how strongly the face binds it."]}, "run_times": ["a search for a fragment's poses with the learned potential PET-MAD (93 atoms): 301 s on 16 vCPUs (AMD EPYC).", "relaxations with a learned potential, and not DFT (93 atoms): 16 s on one shared H100.", "rev-vdW-DF2 relaxation of a slab, 6 runs (90 to 93 atoms): 52 to 158 s each on 16 vCPUs (AMD EPYC, Intel Xeon).", "rev-vdW-DF2 single point on a slab, with a search for lower electronic states, 3 runs (90 to 93 atoms): 31 to 344 s each on 16 vCPUs (AMD EPYC, Intel Xeon).", "r²SCAN+rVV10 single point on a slab, with a search for lower electronic states, 2 runs (90 to 93 atoms): 119 to 189 s each on 16 vCPUs (AMD EPYC, Intel Xeon).", "optB88-vdW single point on a slab, with a search for lower electronic states, 2 runs (90 to 93 atoms): 33 to 51 s each on 16 vCPUs (AMD EPYC).", "RPBE single point on a slab, with a search for lower electronic states, 2 runs (90 to 93 atoms): 44 to 109 s each on 16 vCPUs (AMD EPYC, Intel Xeon).", "rev-vdW-DF2 force constants of an adsorbate by finite differences in the DFT code (93 atoms): 866 s on 16 vCPUs (Intel Xeon)."]}